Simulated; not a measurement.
{"formula": "C14H23NO2", "space_group": "P-1", "property": "Bader charges", "method": {"name": "r²SCAN+rVV10, with Bader's analysis of the density", "program": "our DFT code", "known_error": "In our tests on over 100 crystals, our DFT code's and VASP's mean charges of an element differed by 0.01 e in the median, and by about 0.3 e at most, in perchlorates, where our DFT code's match a calculation with all the electrons."}, "notes": ["Sites are numbered by element in the order of the structure's list, and are given only where an element's atoms differ by 0.05 e or more.", "A Bader charge is not an oxidation state: in a salt it's usually smaller, and in an alloy it also counts how the atoms share the space.", "Our own script averages the atoms' charges, and gives any maximum of the density on a bond between two like atoms of a non-metal or metalloid to those atoms.", "The remaining notes are on the crystal's structure and ground state.", "In a crystal of molecules, the gap in r²SCAN+rVV10 was typically 35 to 45% narrower than by G₀W₀ in our tests."], "structure": {"cell": {"a": 5.627, "b": 7.442, "c": 16.952, "alpha": 95.83, "beta": 93.33, "gamma": 107.92}, "sites": [["C", "2i", -0.0021, 0.0323, 0.2917], ["C", "2i", 0.0599, 0.9685, 0.6212], ["C", "2i", 0.0923, 0.5512, 0.8209], ["C", "2i", 0.088, 0.5673, 0.3148], ["C", "2i", 0.1411, 0.5287, 0.6587], ["C", "2i", 0.1099, 0.5544, 0.2329], ["C", "2i", 0.1701, 0.0933, 0.8524], ["C", "2i", 0.1643, 0.1494, 0.4359], ["C", "2i", 0.2223, 0.0941, 0.7653], ["C", "2i", 0.3204, 0.6472, 0.7938], ["C", "2i", 0.3124, 0.6858, 0.3703], ["C", "2i", 0.343, 0.2218, 0.9962], ["C", "2i", 0.3434, 0.6358, 0.7125], ["C", "2i", 0.3942, 0.2167, 0.909], ["H", "2i", 0.0088, 0.1441, 0.8615], ["H", "2i", 0.0709, 0.559, 0.8843], ["H", "2i", 0.0479, 0.1781, 0.2764], ["H", "2i", 0.1107, 0.1149, 0.6066], ["H", "2i", 0.1154, 0.9467, 0.8671], ["H", "2i", 0.1243, 0.7047, 0.474], ["H", "2i", 0.1617, 0.9844, 0.2838], ["H", "2i", 0.1654, 0.5218, 0.5958], ["H", "2i", 0.1865, 0.2766, 0.0068], ["H", "2i", 0.2199, 0.9175, 0.612], ["H", "2i", 0.2705, 0.2405, 0.7507], ["H", "2i", 0.2522, 0.5295, 0.4661], ["H", "2i", 0.2937, 0.0795, 0.0149], ["H", "2i", 0.2876, 0.6275, 0.2114], ["H", "2i", 0.3551, 0.8366, 0.3638], ["H", "2i", 0.3869, 0.0473, 0.7565], ["H", "2i", 0.4785, 0.7315, 0.8354], ["H", "2i", 0.4503, 0.3619, 0.8928], ["H", "2i", 0.4353, 0.7593, 0.4933], ["H", "2i", 0.5064, 0.3135, 0.0347], ["H", "2i", 0.4769, 0.6441, 0.3567], ["H", "2i", 0.5176, 0.7121, 0.6901], ["H", "2i", 0.4457, 0.8357, 0.0998], ["O", "2i", 0.1457, 0.2879, 0.4831], ["O", "2i", 0.3622, 0.1051, 0.4341], ["N", "2i", 0.2789, 0.6686, 0.4552]], "relaxed_in": "r²SCAN+rVV10", "starting_structure": "a measured one from the Crystallography Open Database"}, "values": {"mean_charges_e": {"C": 0.13, "H": 0.08, "O": -1.29, "N": -1.2}, "charges_of_unlike_sites_e": {"C1": 0.03, "C2": -0.01, "C3": -0.04, "C4": -0.04, "C5": -0.05, "C6": -0.04, "C7": 0.03, "C8": 1.69, "C9": 0.03, "C10": -0.04, "C11": 0.3, "C12": -0.01, "C13": -0.04, "C14": 0.04, "H1": -0.02, "H2": 0.03, "H3": 0.0, "H4": 0.03, "H5": -0.01, "H6": 0.51, "H7": -0.01, "H8": 0.06, "H9": -0.01, "H10": 0.04, "H11": -0.01, "H12": 0.49, "H13": 0.0, "H14": 0.05, "H15": 0.11, "H16": -0.02, "H17": 0.05, "H18": -0.01, "H19": 0.54, "H20": 0.0, "H21": 0.06, "H22": 0.07, "H23": -0.02}, "mean_basin_volumes_Å3": {"C": 9.3, "H": 6.3, "O": 16.5, "N": 12.7}}, "ground_state": {"method": "r²SCAN+rVV10", "program": "our DFT code", "energy_above_hull_meV_per_atom": 84, "magnetic_order": "none"}, "notes_on_the_results": {"notes": ["The basins leave out 4% of the cell, where the density is under 0.001 electrons per bohr³.", "The remaining notes are on the crystal's structure and ground state.", "Its volume ends 7% smaller than in the measured structure from which it began. The calculation leaves out thermal and zero-point expansion."]}, "run_times": {"this_property": ["Our DFT code, r²SCAN+rVV10 single point with Bader charges (80 atoms, 70 k-points): 73 s on 16 vCPUs (Intel Xeon)."]}}